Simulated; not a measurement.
{"material": "amorphous Ge₄₉Sb₁₅S₃₆", "family": "infrared chalcogenide glasses", "design": {"base": "Ge", "second": "Sb", "second_percent": 15, "third": "S", "third_percent": 36, "fourth": null, "fourth_percent": 0}, "nominal_atomic_percent": {"Ge": 49.0, "S": 36.0, "Sb": 15.0}, "method": "One cell of this glass, which learned potentials quenched from the melt and DFT then relaxed. One cell's values scatter about the glass's. The melts were cooled under a load, which was chosen to bring six trial glasses near their measured densities. So fast a quench leaves more disorder than a real glass has, and the composition may really crystallise or unmix. VASP then calculated the cells in r²SCAN+rVV10 at one k-point, without spin. A cell counts as relaxed if no force is over 0.15 eV/Å. A learned potential proposes how the ions follow a strain or a field, and directions in which it slides are pinned. That can leave one cell's modulus a fifth too high. The moduli are Voigt's averages, an upper bound. Neighbours are counted within 0.4 Å of the sum of their covalent radii but not across four-membered rings, and their means are over the atoms. The mean bond length averages each kind of bond's median. The formation energy is from the elements' crystals and molecules, whose runs had their own cutoff and k-meshes, with no correction. The electrons' responses are plain r²SCAN's. The spectrum is of independent electrons on a finer mesh, with the empty bands raised by HSE06's shift. Tauc's line is fitted where α is 100,000 to 400,000 per cm. The index is at 1550 nm, from that spectrum alone. The index leaves out the defects' absorption, below the Tauc gap or under 0.25 eV in r²SCAN. A nearly gapless cell's index can be a fifth from the others'.", "check_against_measurements": {"summary": "Against measurements on chalcogenide films and glasses, this method's mean error, and its root-mean-square error in a change, were: density 3% low and 4% (32 cases, and 1 with no value); Young's modulus 14% low and 20% (32 cases); index 7% high and 11% (18 cases); dielectric constant κ 4% high and 24% (8 cases, and 2 with no value); Tauc gap 22% low and 29% (27 cases). Over amorphous materials of all sorts, they were 1% high and 2% for 50 bond lengths, and 1% high and 13% for 53 coordination numbers. Between like materials the Tauc gap did no better than predicting no change. There were too few cases to judge dielectric constant κ. No formation energy or thermal conductivity was compared.", "properties": {"density": {"bar": "met", "least_change_taken_as_resolved": "10%"}, "Young's modulus": {"bar": "missed, with an error in a change of 20%, against a bar of 13% and 44% for predicting no change", "least_change_taken_as_resolved": "22%"}, "refractive index": {"bar": "missed, with an error in a change of 11%, against a bar of 3.5% and 22% for predicting no change", "least_change_taken_as_resolved": "13%"}, "mean bond length": {"bar": "missed, with an error in a change of 2.7% among films, against a bar of 2% and 22% for predicting no change", "least_change_taken_as_resolved": "4%"}, "mean coordination number": {"bar": "missed, with an error in a change of 13% (15% among films), against a bar of 10% and 69% for predicting no change", "least_change_taken_as_resolved": "17%"}}, "failed": {"Tauc gap, between like materials": "an error in a change of 29%, against a bar of 9% and 24% for predicting no change"}}, "atoms_in_the_cell": {"Ge": 50, "S": 37, "Sb": 16}, "density_g_per_cm3": 4.421, "youngs_modulus_gpa": 39.145, "mean_coordination": 3.107, "mean_bond_length_angstrom": 2.46, "formation_energy_ev_per_atom": -0.06, "refractive_index": 4.081, "tauc_gap_ev": 0.777, "bulk_modulus_gpa": 27.986, "shear_modulus_gpa": 15.449, "hse06_gap_between_levels_at_gamma_ev": 0.745, "failures": ["It gave no response to a field. Its ε∞ was very uneven or far too large, as a level in the gap can make it, and is left out."], "structure_from_the_learned_potential": {"cubic_cell_side_angstrom": 13.668, "positions_angstrom": {"Ge": [[1.84, 8.941, 6.805], [13.264, 6.869, 10.825], [4.542, 6.489, 6.303], [1.943, 12.236, 9.602], [10.284, 2.33, 4.494], [4.743, 10.079, 9.766], [9.514, 6.26, 4.755], [1.256, 2.905, 8.344], [7.628, 4.379, 7.536], [11.827, 8.568, 11.834], [8.463, 7.478, 12.153], [11.794, 4.047, 6.968], [7.223, 11.671, 4.17], [0.496, 9.941, 0.549], [3.783, 3.088, 8.494], [5.343, 10.694, 6.237], [11.687, 0.546, 13.085], [6.873, 8.471, 0.062], [4.647, 0.227, 12.637], [6.221, 1.691, 5.861], [1.624, 6.425, 12.04], [2.617, 13.045, 6.732], [6.43, 12.043, 1.649], [6.108, 5.97, 2.689], [4.366, 9.108, 2.376], [3.321, 12.977, 4.401], [10.541, 9.507, 9.992], [2.941, 8.475, 11.908], [13.646, 0.688, 11.543], [12.367, 4.652, 11.417], [9.663, 1.636, 12.264], [2.554, 4.163, 11.546], [0.478, 3.043, 10.709], [12.687, 2.045, 1.056], [1.204, 4.903, 6.845], [0.03, 7.975, 8.561], [10.063, 9.786, 5.661], [7.869, 8.529, 2.369], [10.103, 4.396, 10.514], [8.872, 11.84, 12.384], [7.833, 2.66, 4.179], [0.524, 1.986, 4.59], [8.221, 5.022, 12.017], [0.651, 1.031, 6.87], [12.2, 1.234, 3.381], [8.375, 13.605, 1.702], [6.693, 10.865, 13.185], [7.472, 10.134, 7.631], [1.445, 1.534, 0.822], [2.308, 1.136, 3.112]], "S": [[6.208, 6.101, 7.986], [6.532, 3.821, 11.129], [3.878, 10.778, 4.386], [5.06, 8.244, 11.239], [11.186, 4.465, 4.665], [13.225, 8.3, 1.665], [8.989, 11.587, 6.736], [13.423, 12.8, 9.964], [7.639, 4.812, 5.187], [8.643, 6.35, 2.427], [2.84, 7.682, 3.487], [4.893, 1.32, 9.304], [1.28, 11.266, 7.353], [9.826, 11.632, 10.33], [8.739, 13.478, 3.972], [10.359, 1.69, 6.675], [2.693, 9.783, 0.061], [13.088, 6.317, 6.934], [4.618, 12.377, 7.611], [5.514, 0.102, 4.443], [4.179, 8.822, 7.254], [2.322, 9.816, 10.158], [1.782, 0.009, 12.815], [8.328, 8.395, 6.401], [7.907, 0.227, 12.093], [0.511, 11.867, 1.65], [4.437, 3.146, 6.178], [4.654, 13.365, 1.206], [12.897, 10.439, 12.465], [2.756, 6.19, 7.855], [9.973, 2.205, 10.112], [5.268, 7.011, 0.673], [11.991, 9.532, 8.266], [5.164, 11.711, 11.769], [6.132, 8.119, 3.82], [9.127, 10.113, 3.242], [10.373, 7.767, 13.348]], "Sb": [[6.992, 2.314, 1.623], [9.191, 3.622, 0.348], [8.405, 8.071, 9.498], [11.899, 13.376, 7.064], [1.287, 4.521, 4.161], [0.585, 8.45, 4.03], [12.33, 4.684, 0.499], [11.644, 12.401, 4.3], [1.32, 5.78, 0.93], [7.154, 1.673, 8.373], [0.674, 11.415, 4.03], [3.107, 3.53, 0.442], [3.844, 3.343, 3.415], [4.683, 5.126, 10.044], [10.598, 12.2, 0.764], [9.884, 5.652, 8.218]]}}, "structure_relaxed_by_dft": {"cubic_cell_side_angstrom": 13.647, "positions_angstrom": {"Ge": [[1.951, 8.465, 6.852], [13.125, 6.862, 10.801], [4.723, 6.551, 6.198], [1.833, 12.23, 9.555], [10.152, 2.212, 4.366], [4.882, 10.057, 9.737], [9.457, 6.201, 4.744], [1.208, 3.038, 8.376], [7.696, 4.322, 7.57], [11.751, 8.601, 11.827], [8.442, 7.489, 12.218], [11.703, 3.696, 6.789], [7.88, 11.382, 4.495], [0.556, 9.98, 0.439], [3.754, 3.178, 8.558], [5.402, 10.755, 6.311], [11.621, 0.544, 13.109], [6.775, 8.475, 0.034], [4.617, 0.217, 12.566], [6.058, 1.747, 5.819], [1.626, 6.447, 11.824], [2.508, 13.044, 6.717], [6.251, 11.836, 1.79], [6.011, 6.097, 2.796], [4.388, 9.335, 2.578], [3.343, 13.011, 4.427], [10.388, 9.527, 10.019], [2.942, 8.503, 11.797], [13.53, 0.675, 11.527], [12.239, 4.673, 11.492], [9.61, 1.641, 12.258], [2.485, 4.126, 11.466], [0.31, 3.07, 10.744], [12.724, 2.046, 1.05], [1.002, 4.951, 6.774], [13.555, 7.971, 8.544], [10.287, 9.386, 5.831], [7.895, 8.583, 2.312], [10.037, 4.407, 10.456], [8.794, 11.822, 12.328], [7.692, 2.673, 4.141], [0.534, 1.992, 4.556], [8.218, 5.04, 12.044], [0.718, 1.162, 6.873], [12.194, 1.229, 3.367], [8.213, 13.468, 1.748], [6.62, 10.891, 13.187], [7.629, 10.283, 7.765], [1.522, 1.554, 0.773], [2.312, 1.136, 3.078]], "S": [[6.263, 6.037, 8.038], [6.451, 3.862, 11.227], [3.802, 10.764, 4.533], [5.108, 8.249, 11.304], [11.083, 4.398, 4.531], [13.283, 8.3, 1.558], [9.32, 11.483, 6.537], [13.277, 12.76, 9.982], [7.573, 4.768, 5.231], [8.536, 6.34, 2.451], [2.846, 7.717, 3.664], [4.932, 1.456, 9.387], [1.057, 11.407, 7.342], [9.833, 11.721, 10.311], [8.774, 13.509, 3.965], [10.385, 1.604, 6.591], [2.733, 9.81, 13.617], [12.954, 6.471, 6.842], [4.42, 12.319, 7.734], [5.537, 13.613, 4.566], [4.35, 8.754, 7.229], [2.435, 9.772, 9.97], [1.745, 0.025, 12.714], [8.277, 8.421, 6.484], [7.827, 0.259, 12.125], [0.471, 11.893, 1.558], [4.268, 3.144, 6.207], [4.638, 13.354, 1.161], [12.938, 10.444, 12.324], [2.71, 6.282, 7.604], [9.957, 2.184, 10.096], [5.257, 6.95, 0.723], [11.815, 9.531, 8.241], [5.124, 11.697, 11.707], [6.177, 8.305, 3.865], [9.42, 9.968, 3.156], [10.359, 7.828, 13.417]], "Sb": [[6.921, 2.28, 1.539], [9.201, 3.6, 0.408], [8.291, 8.029, 9.653], [12.137, 13.239, 7.049], [1.1, 4.544, 4.104], [0.52, 8.404, 3.9], [12.376, 4.694, 0.585], [11.786, 12.352, 4.3], [1.473, 5.693, 0.722], [7.117, 1.623, 8.273], [0.804, 11.363, 3.917], [3.361, 3.435, 0.375], [3.714, 3.43, 3.395], [4.72, 5.229, 10.091], [10.493, 12.157, 0.757], [10.048, 5.505, 8.064]]}}, "run_times": ["melt and quench on a learned NEP in LAMMPS, and an anneal on PET-MAD-S 1.6, 6 runs (97 to 103 atoms): 813 to 1,498 s each on 4 vCPUs (AMD EPYC, Intel Xeon).", "r²SCAN+rVV10 relaxation in VASP, 6 runs (97 to 103 atoms): 538 to 1,051 s each on 16 vCPUs (AMD EPYC).", "r²SCAN response to a field in VASP, with no result, 2 runs: 141 to 2,929 s each on 16 vCPUs (AMD EPYC, Intel Xeon).", "r²SCAN+rVV10 elastic constants in VASP, 6 runs (97 to 103 atoms): 567 to 1,402 s each on 16 vCPUs (AMD EPYC, Intel Xeon).", "HSE06 levels in VASP, 4 runs (97 to 103 atoms): 160 to 180 s each on 16 vCPUs (AMD EPYC).", "r²SCAN optical spectrum in VASP, 4 runs (97 to 103 atoms): 353 to 714 s each on 16 vCPUs (AMD EPYC, Intel Xeon).", "r²SCAN response to a field in VASP, 2 runs (103 atoms): 1,772 to 3,643 s each on 16 vCPUs (AMD EPYC, Intel Xeon).", "r²SCAN+rVV10 force constants in VASP, 2 runs (103 atoms): 674 to 685 s each on 16 vCPUs (AMD EPYC, Intel Xeon)."]}